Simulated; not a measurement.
{"formula": "CaAsP", "space_group": "C2", "property": "phonon spectrum", "method": {"name": "harmonic phonons by finite displacements in r²SCAN", "program": "The DFT code for the forces and phonopy 4.13 for the interpolation, with our own scripts for the force constants and sums", "known_error": "In our tests of r²SCAN on insulators without moments, the highest optical frequency at Γ, without any longitudinal shift, was typically 1.3% from the measured one (91 crystals) and the entropy at 298 K 1.2% (62), with nine in ten within about 6 and 4%, but one soft polar mode was 30% too low."}, "notes": ["The force constants are from frozen waves at 6 distinct wavevectors, on a superlattice that is at least 11 Å across.", "The LO–TO splitting is from Born charges and ε∞ found by perturbation theory with r²SCAN.", "The sums over the modes are given whether or not the crystal survives to each temperature, and leave out anharmonicity and thermal expansion.", "An instability between the calculated wavevectors could be missed, as could a weak one to a uniform strain.", "The Debye temperature is that of a Debye spectrum with the same mean frequency, and can lie far from the usual one, which rests on the sound waves.", "The dispersion's lines are in the reciprocal axes of the conventional cell, and run from Γ up to the wave that doubles the primitive cell. A point with * is interpolated, which is least sure for the lowest branches, and can make a real mode imaginary. At ζ = 0 the longitudinal modes have their shift for that direction.", "Wavevectors q are in the reciprocal axes of the conventional cell. After ≡ comes the shortest equivalent one."], "values": {"has_imaginary_modes": false, "highest_frequency_cm-1": 417, "optical_frequencies_at_gamma_cm-1": [114, 119, 122, 135, 143, 167, 192, 197, 212, 224, 247, 251, 305, 334, 417], "frequencies_at_zone_boundary_cm-1": {"q = (1, 0, 1/2) ≡ (0, 1, 1/2)": [68, 76, 90, 107, 130, 137, 143, 160, 179, 180, 191, 218, 232, 236, 255, 325, 351, 408], "q = (1, 0, 0) ≡ (0, 1, 0)": [73, 83, 104, 113, 127, 136, 138, 153, 163, 173, 177, 229, 234, 247, 256, 327, 346, 415], "q = (1/2, 1/2, 0)": [75, 76, 104, 117, 122, 129, 147, 162, 177, 184, 205, 213, 228, 238, 254, 312, 342, 415], "q = (0, 0, 1/2)": [75, 84, 86, 97, 117, 132, 143, 153, 161, 183, 188, 205, 240, 240, 249, 305, 330, 412], "q = (1/2, 1/2, 1/2)": [82, 95, 104, 105, 130, 132, 145, 158, 160, 197, 202, 215, 225, 229, 253, 312, 343, 412]}, "dispersion_cm-1": {"(ζ, 0, 0)": {"ζ = 0": [0, 0, 0, 115, 119, 125, 136, 143, 167, 192, 197, 212, 227, 247, 284, 305, 334, 417], "ζ = 1/4*": [43, 46, 90, 115, 118, 131, 134, 151, 165, 188, 202, 213, 223, 248, 273, 308, 335, 416], "ζ = 1/2*": [73, 80, 108, 116, 123, 127, 152, 157, 174, 181, 208, 216, 228, 238, 254, 316, 338, 414], "ζ = 3/4*": [79, 98, 100, 107, 119, 137, 149, 161, 163, 176, 188, 226, 231, 248, 251, 324, 343, 414], "ζ = 1": [73, 83, 104, 113, 127, 136, 138, 153, 163, 173, 177, 229, 234, 247, 256, 327, 346, 415]}, "(0, ζ, 0)": {"ζ = 0": [0, 0, 0, 114, 122, 122, 135, 150, 167, 197, 201, 219, 224, 247, 251, 306, 334, 417], "ζ = 1/4*": [23, 27, 42, 116, 121, 123, 134, 152, 166, 194, 198, 221, 224, 247, 252, 309, 335, 417], "ζ = 1/2*": [46, 53, 79, 114, 124, 126, 135, 156, 163, 186, 191, 225, 228, 247, 255, 316, 340, 416], "ζ = 3/4*": [65, 74, 105, 107, 126, 131, 138, 158, 161, 176, 182, 228, 232, 247, 256, 324, 344, 415], "ζ = 1": [73, 83, 104, 113, 127, 136, 138, 153, 163, 173, 177, 229, 234, 247, 256, 327, 346, 415]}, "(0, 0, ζ)": {"ζ = 0": [0, 0, 0, 116, 119, 131, 143, 153, 168, 192, 203, 212, 225, 247, 251, 305, 334, 417], "ζ = 1/8*": [24, 28, 33, 114, 115, 131, 145, 155, 168, 190, 201, 212, 226, 246, 251, 305, 333, 417], "ζ = 1/4*": [47, 54, 64, 106, 110, 132, 146, 157, 166, 188, 195, 209, 231, 243, 251, 305, 331, 415], "ζ = 3/8*": [65, 74, 89, 97, 108, 134, 145, 156, 163, 184, 189, 206, 237, 241, 250, 305, 330, 413], "ζ = 1/2": [75, 84, 86, 97, 117, 132, 143, 153, 161, 183, 188, 205, 240, 240, 249, 305, 330, 412]}}, "density_of_states": {"bin_width_cm-1": 25, "percent_of_modes": [0, 1, 4, 9, 14, 11, 11, 9, 8, 11, 5, 0, 5, 6, 0, 0, 6]}, "mean_frequency_cm-1": 192, "mean_frequency_by_element_cm-1": {"Ca": 167, "As": 155, "P": 254}, "debye_temperature_of_the_mean_frequency_K": 369, "widest_gap_cm-1": 57, "branch_groups": [{"branches": 15, "range_cm-1": [0, 285], "kinetic_energy_percent": {"Ca": 40, "As": 37, "P": 23}}, {"branches": 2, "range_cm-1": [305, 351], "kinetic_energy_percent": {"P": 77, "As": 21}}, {"branches": 1, "range_cm-1": [408, 417], "kinetic_energy_percent": {"P": 100}}], "zero_point_energy_meV_per_atom": 35.8, "vibrational_free_energy_meV_per_atom": {"50 K": 35, "100 K": 32, "200 K": 16, "298 K": -12, "600 K": -137, "1000 K": -362}, "vibrational_entropy_J_per_K_mol_atoms": {"50 K": 2.6, "100 K": 9.6, "200 K": 22.0, "298 K": 30.8, "600 K": 47.5, "1000 K": 60.1}, "isochoric_heat_capacity_J_per_K_mol_atoms": {"50 K": 6.0, "100 K": 14.3, "200 K": 20.9, "298 K": 22.9, "600 K": 24.4, "1000 K": 24.7}, "isochoric_specific_heat_at_298_K_J_per_g_K": 0.471, "mean_on_site_force_constant_N_per_m": {"Ca": 73, "As": 131, "P": 138}, "rms_displacement_along_one_axis_at_298_K_Å": {"Ca": 0.106, "As": 0.094, "P": 0.096}, "rms_displacement_along_one_axis_at_0_K_Å": {"Ca": 0.054, "As": 0.043, "P": 0.052}, "rms_displacement_by_axis_at_298_K_Å": {"Ca": {"a": 0.088, "b": 0.106, "c": 0.117}, "As": {"a": 0.092, "b": 0.093, "c": 0.093}, "P": {"a": 0.093, "b": 0.096, "c": 0.096}}}, "structure": {"cell": {"a": 5.519, "b": 9.567, "c": 5.728, "beta": 114.66}, "sites": [["Ca", "2a", 0, 0, 0], ["Ca", "2b", 0, 0.265, 0.5], ["As", "4c", 0.0989, 0.5262, 0.2354], ["P", "4c", 0.0879, 0.7419, 0.7132]], "relaxed_in": "r²SCAN", "starting_structure": "a calculated one from the Alexandria database"}, "ground_state": {"method": "r²SCAN", "program": "dft", "energy_above_hull_meV_per_atom": 60, "magnetic_order": "none"}, "notes_on_the_results": {"notes": ["The optical frequencies at Γ are without the shift of the longitudinal modes, which takes none above the highest.", "The zone's boundary is listed only where a wave doubles the cell. The softest mode there has 62% of its kinetic energy on Ca, 22% on As and 16% on P. Ca moves furthest.", "The remaining notes are on the crystal's structure and ground state.", "At its size, the gap in r²SCAN is typically 20 to 40% too narrow, by our tests, and can be under half the real one."]}, "run_times": {"this_property": ["r²SCAN single point, 85 runs: from 11 s (6 atoms, 504 k-points) to 42 s (12 atoms, 252 k-points) on 16 vCPUs, summing to 27 min.", "r²SCAN DFPT permittivity and Born charges with their ground state (6 atoms, 180 k-points, further k-points of its own for the field's response): 73 s on 16 vCPUs (AMD EPYC).", "phonopy, phonon spectrum and thermal properties from given force constants (6 atoms): 3 s on 4 vCPUs (AMD EPYC).", "phonopy, phonon density of states from given force constants (6 atoms): 2 s on 4 vCPUs (AMD EPYC).", "phonopy, phonon dispersion from given force constants (6 atoms): 2 s on 4 vCPUs (AMD EPYC).", "Together these used 7.5 vCPU-hours."]}}